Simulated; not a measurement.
{"material": "amorphous SiO₂/largely crystalline HfO₂ with an oxide layer of 75% Ga and 25% Te", "family": "dipole layers between amorphous silica and largely crystalline hafnia", "design": {"dopant": "Te", "codopant": "Ga", "share": 75}, "added_cations_1e14_per_cm2": {"Ga": 5.44, "Te": 1.81}, "method": "Learned potentials made this structure. NEP89 quenched the two films, and PET-MAD relaxed them, and then, with every mass set to 25 u, melted the middle of the stack at 5000 K, held it at 3200 K for 4.5 ps, cooled it to 1400 K in 9 ps and then to 100 K, and relaxed it. r²SCAN at 500 eV (PAW, Γ point, dipole correction) then relaxed it for up to 12 steps, towards 0.12 eV/Å. Atoms tagged 0 stayed where the potentials put them, and those tagged 2 moved as one body. The undoped stacks' and crystalline oxides' values were calculated beforehand in the DFT code, with the same PAW files. A threshold shift is the vacuum step of a blank, which is the same stack with a layer of HfO₂, less this stack's.", "check_against_measurements": "This method missed its check: for six elements, differences between mean shifts were 0.32 V off, where 0.25 was allowed and predicting no change gives 0.44. That supports a large change's direction, and not its size. The other quantities are unchecked. No measured shift was compared for Ga. No measured shift was compared for Te.", "limits": "There is no silicon channel, gate metal or fixed charge, and the layer was put at the interface by hand. The potentials have no explicit long-range electrostatics. PET-MAD's energies favour large dipoles more than r²SCAN's do, so it probably exaggerates differences between layers. The slab's free faces can set its gap. The melt's height is fixed by an assumed volume for each oxide, which the added thickness mostly repeats.", "note": "This is one small glass. Its step scatters from glass to glass by 0.6 to 1.2 V, depending on the layer, so only the mean of many is a prediction. A state's shares are as the DFT code divides it among the atoms, and another division would give other shares.", "zero_of_the_shifts": "The blank only adds HfO₂ to HfO₂, which should shift nothing, yet its vacuum step lies 0.26 ± 0.05 V from that of the stack with no layer, for an unknown cause. So the zero of these shifts is unsure by about that much, and those from the blank were mostly more negative than the measured ones. This layer's mean shift is negative from the blank and positive from the stack with no layer, so the calculation doesn't show which way it moves a threshold.", "threshold_shift_of_all_cells_V": {"mean": -0.071, "standard_error": 0.067, "cells": 128, "mean_from_the_stack_with_no_layer": 0.193}, "r2SCAN": {"vacuum_step_hafnia_less_silica_eV": 0.131, "slab_gap_eV": 3.515, "highest_filled_state_shares": {"Si": 0.0, "O": 0.95, "Hf": 0.05, "Ga": 0.0, "Te": 0.0}, "lowest_empty_state_shares": {"Si": 0.02, "O": 0.47, "Hf": 0.04, "Ga": 0.02, "Te": 0.45}, "threshold_shift_V": -1.523, "largest_force_left_eV_per_angstrom": 0.087, "dopants": {"Ga": {"effective_coordination_number": 4.1, "oxygen_bond_angstrom": 1.861, "share_of_its_oxygens_on_Si": 0.2, "share_of_its_oxygens_on_Hf": 0.75}, "Te": {"effective_coordination_number": 3.0, "oxygen_bond_angstrom": 1.888, "share_of_its_oxygens_on_Si": 0.33, "share_of_its_oxygens_on_Hf": 0.5}}, "Si_O_Si_bridges": 43, "oxygens_on_one_Si": 10, "O_O_bonds": 0}, "structure_from_the_learned_potentials": {"cell_angstrom": [10.5, 10.5, 29.0], "elements": "Si O O O O O O O O O Si Si O Si O O O O O Si O O Si Si Si O O Si O O O O O Si Si Si Si O O O Si O Si O O Si O Si O O O O O O O Si Si O O Si O Si Si O O Si O O O O O Si Hf Hf O Hf Hf O O O Hf O Hf O O O O O O O O O O O Hf Hf O O O O O O O O O O O Hf O O O Hf O Hf Hf O Hf O O Hf O Hf Hf O O Hf O O Hf O O Hf Hf O Hf O O O Hf O Hf O O Hf O O O O Ga O O O O Ga O Ga O O Te Ga O O Ga Ga Te", "tags": "010010000000111110100001100110100011110101010110101010110010011000011110111212122212222222211122112221121221121212111212122211122111212111121221111111111111111111111", "positions_angstrom": [[1.001, 0.464, 6.245], [0.807, 9.338, 10.055], [0.733, 9.462, 5.618], [10.414, 1.648, 5.903], [5.527, 8.216, 12.064], [9.079, 9.995, 8.582], [3.467, 5.588, 7.457], [7.79, 6.24, 5.257], [2.524, 7.428, 5.632], [0.857, 7.606, 7.57], [3.625, 1.691, 6.708], [9.263, 5.832, 5.839], [0.357, 2.696, 12.341], [5.977, 9.51, 11.209], [3.609, 9.649, 14.388], [7.418, 1.044, 16.692], [6.617, 5.861, 11.809], [1.061, 4.887, 7.806], [0.288, 0.037, 12.302], [0.24, 6.236, 8.199], [2.949, 3.075, 7.195], [9.174, 3.035, 7.936], [0.988, 7.881, 5.967], [7.916, 4.933, 11.496], [2.749, 5.131, 11.178], [4.939, 6.402, 5.308], [7.831, 2.153, 5.879], [0.801, 1.388, 11.509], [10.405, 6.457, 9.72], [4.55, 7.909, 7.389], [4.958, 1.829, 9.999], [6.599, 3.22, 7.936], [0.977, 0.293, 7.85], [2.572, 4.368, 8.069], [7.337, 0.826, 15.108], [0.068, 10.46, 9.13], [10.441, 6.473, 11.311], [7.368, 9.107, 10.446], [10.41, 6.859, 5.247], [7.747, 3.73, 12.602], [3.802, 6.824, 6.424], [7.574, 2.304, 10.172], [9.294, 2.764, 6.313], [8.0, 4.694, 9.876], [5.089, 1.95, 6.041], [5.435, 6.808, 11.234], [2.772, 4.404, 9.707], [7.906, 3.385, 8.914], [2.827, 3.995, 12.323], [3.947, 0.714, 7.942], [5.465, 2.928, 12.035], [9.305, 6.053, 7.464], [0.067, 1.313, 10.05], [6.349, 5.993, 7.419], [1.402, 5.885, 11.646], [6.25, 1.92, 11.016], [7.565, 9.588, 8.912], [6.233, 4.165, 5.482], [10.134, 7.938, 11.891], [6.339, 5.727, 5.812], [6.504, 0.295, 8.687], [4.951, 0.469, 9.123], [0.75, 9.105, 11.679], [2.498, 0.951, 5.797], [7.126, 8.416, 7.894], [6.422, 2.822, 6.349], [9.533, 4.225, 5.587], [9.311, 5.553, 11.951], [5.659, 7.047, 9.669], [4.0, 6.116, 11.408], [4.729, 9.724, 10.14], [5.906, 7.376, 8.124], [10.171, 3.317, 16.817], [7.195, 0.314, 18.516], [8.837, 9.402, 18.108], [8.808, 7.049, 23.324], [5.266, 8.174, 19.641], [1.805, 8.303, 21.74], [0.076, 3.953, 15.01], [1.808, 0.328, 21.935], [3.557, 9.715, 22.224], [5.307, 8.303, 21.742], [5.06, 9.09, 15.934], [0.06, 5.899, 23.748], [3.557, 3.092, 23.695], [8.808, 5.576, 21.938], [0.058, 8.339, 23.697], [5.306, 3.052, 21.739], [7.053, 3.091, 23.694], [7.057, 8.341, 23.7], [3.559, 0.652, 23.748], [8.181, 6.581, 17.533], [6.009, 1.653, 19.214], [3.264, 8.021, 16.277], [3.558, 4.464, 22.224], [0.058, 9.714, 22.226], [3.521, 4.398, 20.128], [6.912, 6.909, 19.712], [0.058, 3.09, 23.693], [7.056, 0.652, 23.753], [1.808, 3.054, 21.739], [8.901, 1.349, 19.246], [1.331, 3.816, 17.638], [3.558, 5.901, 23.751], [5.635, 9.307, 17.905], [8.807, 8.303, 21.742], [5.309, 0.328, 21.934], [1.881, 3.333, 19.526], [2.432, 1.319, 11.416], [5.306, 5.578, 21.935], [10.342, 6.934, 19.711], [7.057, 9.714, 22.228], [6.31, 0.486, 11.822], [1.809, 7.048, 23.322], [5.224, 3.453, 19.388], [7.202, 4.108, 20.118], [3.185, 0.435, 18.554], [8.806, 0.327, 21.939], [5.839, 4.733, 17.917], [5.308, 1.799, 23.322], [7.059, 9.477, 20.121], [8.807, 1.799, 23.324], [5.307, 7.049, 23.324], [7.056, 5.902, 23.748], [5.759, 7.259, 15.633], [1.449, 3.271, 13.846], [1.428, 1.369, 19.239], [0.058, 0.651, 23.749], [1.809, 1.8, 23.322], [3.613, 2.405, 18.652], [8.74, 3.904, 18.055], [1.573, 7.894, 19.48], [7.056, 4.465, 22.224], [10.499, 9.426, 20.151], [0.058, 4.464, 22.223], [3.56, 7.248, 19.245], [3.808, 0.39, 16.628], [1.671, 9.522, 18.193], [8.71, 7.994, 19.584], [1.81, 5.578, 21.932], [10.419, 0.139, 18.532], [3.554, 8.342, 23.694], [8.807, 3.053, 21.74], [2.131, 8.25, 14.417], [1.361, 6.716, 17.729], [1.366, 1.41, 14.65], [0.628, 9.214, 15.075], [6.37, 10.07, 14.833], [8.885, 3.11, 19.821], [8.774, 0.723, 14.399], [7.524, 4.738, 15.23], [2.11, 6.195, 14.962], [3.532, 2.374, 14.053], [3.717, 2.342, 12.174], [3.799, 9.768, 20.049], [3.14, 0.837, 14.983], [2.034, 8.527, 12.437], [6.535, 2.149, 14.498], [6.363, 3.915, 13.953], [7.458, 5.303, 18.678], [0.037, 3.959, 20.132], [10.326, 1.282, 16.77], [6.98, 6.159, 16.263], [10.382, 0.359, 15.084], [2.849, 6.207, 16.772]]}, "structure_after_r2SCAN": {"cell_angstrom": [10.5, 10.5, 29.0], "elements": "Si O O O O O O O O O Si Si O Si O O O O O Si O O Si Si Si O O Si O O O O O Si Si Si Si O O O Si O Si O O Si O Si O O O O O O O Si Si O O Si O Si Si O O Si O O O O O Si Hf Hf O Hf Hf O O O Hf O Hf O O O O O O O O O O O Hf Hf O O O O O O O O O O O Hf O O O Hf O Hf Hf O Hf O O Hf O Hf Hf O O Hf O O Hf O O Hf Hf O Hf O O O Hf O Hf O O Hf O O O O Ga O O O O Ga O Ga O O Te Ga O O Ga Ga Te", "tags": "010010000000111110100001100110100011110101010110101010110010011000011110111212122212222222211122112221121221121212111212122211122111212111121221111111111111111111111", "positions_angstrom": [[1.001, 0.464, 6.245], [0.844, 9.343, 10.054], [0.733, 9.462, 5.618], [10.414, 1.648, 5.903], [5.545, 8.213, 12.064], [9.079, 9.995, 8.582], [3.467, 5.588, 7.457], [7.79, 6.24, 5.257], [2.524, 7.428, 5.632], [0.857, 7.606, 7.57], [3.625, 1.691, 6.708], [9.263, 5.832, 5.839], [0.416, 2.696, 12.377], [5.985, 9.513, 11.217], [3.763, 9.663, 14.414], [7.559, 1.056, 16.752], [6.684, 5.892, 11.793], [1.061, 4.887, 7.806], [0.39, 0.045, 12.309], [0.24, 6.236, 8.199], [2.949, 3.075, 7.195], [9.174, 3.035, 7.936], [0.988, 7.881, 5.967], [7.972, 4.949, 11.501], [2.796, 5.12, 11.176], [4.939, 6.402, 5.308], [7.831, 2.153, 5.879], [0.862, 1.404, 11.523], [10.414, 6.482, 9.715], [4.55, 7.909, 7.389], [4.978, 1.84, 9.998], [6.599, 3.22, 7.936], [0.977, 0.293, 7.85], [2.572, 4.368, 8.069], [7.492, 0.82, 15.172], [0.077, 10.462, 9.148], [10.499, 6.499, 11.308], [7.373, 9.108, 10.445], [10.41, 6.859, 5.247], [7.811, 3.76, 12.612], [3.802, 6.824, 6.424], [7.59, 2.296, 10.159], [9.294, 2.764, 6.313], [8.031, 4.686, 9.876], [5.089, 1.95, 6.041], [5.476, 6.806, 11.234], [2.799, 4.397, 9.697], [7.906, 3.385, 8.914], [2.869, 3.999, 12.328], [3.947, 0.714, 7.942], [5.525, 2.943, 12.042], [9.305, 6.053, 7.464], [0.096, 1.314, 10.069], [6.349, 5.993, 7.419], [1.467, 5.913, 11.6], [6.272, 1.922, 11.018], [7.565, 9.588, 8.912], [6.233, 4.165, 5.482], [10.224, 7.957, 11.909], [6.339, 5.727, 5.812], [6.504, 0.295, 8.687], [4.954, 0.479, 9.13], [0.848, 9.118, 11.691], [2.498, 0.951, 5.797], [7.126, 8.416, 7.894], [6.422, 2.822, 6.349], [9.533, 4.225, 5.587], [9.369, 5.575, 11.936], [5.665, 7.051, 9.665], [4.062, 6.081, 11.406], [4.74, 9.732, 10.144], [5.906, 7.376, 8.124], [10.343, 3.305, 16.913], [7.387, 0.321, 18.594], [9.028, 9.409, 18.199], [8.994, 7.039, 23.408], [5.453, 8.184, 19.728], [1.99, 8.294, 21.824], [0.225, 3.931, 15.096], [1.993, 0.319, 22.018], [3.742, 9.706, 22.307], [5.492, 8.294, 21.826], [5.218, 9.104, 16.009], [0.246, 5.89, 23.832], [3.742, 3.083, 23.779], [8.993, 5.567, 22.022], [0.243, 8.329, 23.78], [5.491, 3.043, 21.822], [7.238, 3.082, 23.778], [7.242, 8.332, 23.783], [3.744, 0.643, 23.832], [8.335, 6.57, 17.557], [6.203, 1.657, 19.288], [3.422, 8.035, 16.308], [3.743, 4.454, 22.307], [0.243, 9.704, 22.31], [3.7, 4.393, 20.204], [7.103, 6.915, 19.774], [0.243, 3.081, 23.777], [7.242, 0.642, 23.837], [1.993, 3.044, 21.822], [9.095, 1.367, 19.308], [1.504, 3.789, 17.72], [3.743, 5.892, 23.835], [5.786, 9.326, 17.967], [8.992, 8.294, 21.826], [5.494, 0.318, 22.018], [2.067, 3.316, 19.619], [2.492, 1.369, 11.392], [5.492, 5.568, 22.019], [10.532, 6.935, 19.782], [7.242, 9.704, 22.312], [6.317, 0.488, 11.823], [1.994, 7.039, 23.406], [5.4, 3.449, 19.478], [7.382, 4.117, 20.191], [3.374, 0.425, 18.623], [8.992, 0.318, 22.023], [5.998, 4.726, 17.984], [5.493, 1.789, 23.406], [7.235, 9.484, 20.19], [8.992, 1.79, 23.407], [5.492, 7.039, 23.408], [7.241, 5.893, 23.832], [5.905, 7.267, 15.684], [1.535, 3.244, 13.884], [1.624, 1.354, 19.331], [0.243, 0.642, 23.833], [1.994, 1.791, 23.406], [3.802, 2.39, 18.738], [8.922, 3.925, 18.132], [1.76, 7.903, 19.565], [7.241, 4.455, 22.307], [10.694, 9.418, 20.227], [0.244, 4.455, 22.307], [3.747, 7.264, 19.33], [3.958, 0.404, 16.671], [1.861, 9.524, 18.261], [8.903, 8.002, 19.686], [1.995, 5.569, 22.016], [10.615, 0.137, 18.623], [3.739, 8.333, 23.778], [8.992, 3.044, 21.824], [2.296, 8.265, 14.433], [1.55, 6.744, 17.779], [1.502, 1.387, 14.674], [0.792, 9.202, 15.09], [6.513, 10.079, 14.882], [9.06, 3.127, 19.906], [8.931, 0.698, 14.473], [7.647, 4.745, 15.235], [2.261, 6.212, 14.995], [3.638, 2.385, 14.066], [3.781, 2.36, 12.196], [3.984, 9.778, 20.128], [3.287, 0.844, 15.026], [2.144, 8.553, 12.437], [6.719, 2.146, 14.516], [6.487, 3.9, 14.016], [7.621, 5.309, 18.734], [0.223, 3.949, 20.205], [10.517, 1.266, 16.842], [7.123, 6.16, 16.313], [10.533, 0.342, 15.172], [3.001, 6.23, 16.792]]}, "run_times": ["melt and quench of 2 cells with the learned potential PET-MAD, 64 runs (165 atoms): 2,039 to 6,008 s each on 4 vCPUs (AMD EPYC, Intel Xeon).", "r²SCAN relaxation, 128 runs (165 atoms): 120 to 684 s each on 16 vCPUs (AMD EPYC, Intel Xeon).", "HSE06 single point, 4 runs (165 atoms): 611 to 783 s each on 16 vCPUs (AMD EPYC)."]}